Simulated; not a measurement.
{"formula": "AgCd2InS4", "space_group": "Cm", "property": "band gap under pressure", "method": {"name": "r²SCAN+rVV10, from cells of slightly less and more volume with the shape and atoms relaxed, at 0 K", "program": "dft", "known_error": "In our tests of r²SCAN on nine mostly stiff crystals without moments, the gap's dE/d ln V was on average 1.0 eV from the measured one and its dE/dP 7 meV per GPa, though a soft crystal's error per GPa can be many times that."}, "notes": ["The remaining notes are on the crystal's structure and ground state.", "r²SCAN+rVV10 puts Cu's and Ag's filled d levels too high, so such a compound's gap is typically 0.6 to 1.1 eV too narrow, and can close."], "structure": {"cell": {"a": 15.053, "b": 4.11, "c": 7.151, "beta": 116.96}, "sites": [["Ag", "2a", 0, 0, 0], ["Cd", "2a", 0.2413, 0, 0.5728], ["Cd", "2a", 0.7507, 0, 0.0965], ["In", "2a", 0.4919, 0, 0.5238], ["S", "2a", 0.1868, 0, 0.1893], ["S", "2a", 0.4279, 0, 0.7795], ["S", "2a", 0.6784, 0, 0.6935], ["S", "2a", 0.9433, 0, 0.2934]], "relaxed_in": "r²SCAN+rVV10", "starting_structure": "a calculated one from the Materials Project"}, "values": {"gap_slope_with_pressure_meV_per_GPa": 31.3, "gap_slope_with_log_volume_eV": -1.84, "least_direct_gap_slope_with_log_volume_eV": -1.84, "hydrostatic_bulk_modulus_GPa": 58.8}, "ground_state": {"method": "r²SCAN+rVV10", "program": "dft", "energy_above_hull_meV_per_atom": 27, "band_gap_eV": 0.57, "magnetic_order": "none"}, "notes_on_the_results": {"notes": ["With 2% less and more volume (steps of 0.02 in ln V), and the shape and atoms relaxed, the pressure changes by +1.21 and −1.14 GPa, which is a bulk modulus of 58.8 GPa. Each 1% of volume changes a by 0.37%, b by 0.30% and c by 0.42%, and the angles too.", "The r²SCAN+rVV10 gap changes by +39 meV when squeezed and by −35 meV when stretched, so dE/d ln V is −1.84 eV and dE/dP is 31.3 meV per GPa.", "The gap stays direct, so the least direct gap has nearly the same slope."]}, "run_times": {"this_property": ["r²SCAN+rVV10 relaxation in a fixed cell, 9 runs (8 atoms, 192 k-points): from 16 s (3 steps) to 28 s (5 steps) on 16 vCPUs (AMD EPYC), summing to 3.1 min.", "r²SCAN+rVV10 single point with band energies, 3 runs (8 atoms, 135 k-points, bands at 34 k-points): 27 to 29 s each on 4 vCPUs (AMD EPYC), summing to 84 s.", "Together these used 55 vCPU-minutes."]}}